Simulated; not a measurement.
{"material": "amorphous SiO₂/largely crystalline HfO₂ with an oxide layer of Ce", "family": "dipole layers between amorphous silica and largely crystalline hafnia", "design": {"dopant": "Ce", "codopant": null, "share": 50}, "added_cations_1e14_per_cm2": {"Ce": 7.26}, "method": "Learned potentials made this structure. NEP89 quenched the two films, and PET-MAD relaxed them, and then, with every mass set to 25 u, melted the middle of the stack at 5000 K, held it at 3200 K for 4.5 ps, cooled it to 1400 K in 9 ps and then to 100 K, and relaxed it. r²SCAN at 500 eV (PAW, Γ point, dipole correction) then relaxed it for up to 12 steps, towards 0.12 eV/Å. Atoms tagged 0 stayed where the potentials put them, and those tagged 2 moved as one body. The undoped stacks' and crystalline oxides' values were calculated beforehand in the DFT code, with the same PAW files. A threshold shift is the vacuum step of a blank, which is the same stack with a layer of HfO₂, less this stack's.", "check_against_measurements": "This method missed its check: for six elements, differences between mean shifts were 0.32 V off, where 0.25 was allowed and predicting no change gives 0.44. That supports a large change's direction, and not its size. The other quantities are unchecked. No measured shift was compared for Ce.", "limits": "There is no silicon channel, gate metal or fixed charge, and the layer was put at the interface by hand. The potentials have no explicit long-range electrostatics. PET-MAD's energies favour large dipoles more than r²SCAN's do, so it probably exaggerates differences between layers. The slab's free faces can set its gap. The melt's height is fixed by an assumed volume for each oxide, which the added thickness mostly repeats.", "note": "This is one small glass. Its step scatters from glass to glass by 0.6 to 1.2 V, depending on the layer, so only the mean of many is a prediction. A state's shares are as the DFT code divides it among the atoms, and another division would give other shares.", "zero_of_the_shifts": "The blank only adds HfO₂ to HfO₂, which should shift nothing, yet its vacuum step lies 0.26 ± 0.05 V from that of the stack with no layer, for an unknown cause. So the zero of these shifts is unsure by about that much, and those from the blank were mostly more negative than the measured ones.", "threshold_shift_of_all_cells_V": {"mean": -0.481, "standard_error": 0.057, "cells": 124, "mean_from_the_stack_with_no_layer": -0.22}, "r2SCAN": {"vacuum_step_hafnia_less_silica_eV": -1.731, "slab_gap_eV": 1.357, "highest_filled_state_shares": {"Si": 0.02, "O": 0.92, "Hf": 0.0, "Ce": 0.05}, "lowest_empty_state_shares": {"Si": 0.0, "O": 0.04, "Hf": 0.0, "Ce": 0.96}, "threshold_shift_V": -0.134, "largest_force_left_eV_per_angstrom": 0.083, "dopants": {"Ce": {"effective_coordination_number": 5.39, "oxygen_bond_angstrom": 2.254, "share_of_its_oxygens_on_Si": 0.6, "share_of_its_oxygens_on_Hf": 0.43}}, "Si_O_Si_bridges": 37, "oxygens_on_one_Si": 22, "O_O_bonds": 0}, "structure_from_the_learned_potentials": {"cell_angstrom": [10.5, 10.5, 29.0], "elements": "Si O O O O Si O Si O O O O O O O O Si O O O O Si Si O Si Si Si Si O O O O O O O O O Si O O O Si Si O O O Si O Si Si Si Si O O Si O O O O O O O Si Si O O Si Si O Si O O O O O O O Hf O O O O O O Hf Hf Hf Hf Hf Hf Hf O O Hf Hf Hf Hf Hf Hf Hf Hf Hf Hf O O O O O Hf O O O Hf O O Hf O O O O O O O O O O O O O Hf O O Hf O O O O O Hf O O O O O O Ce O O O O Ce O O O Ce O O Ce O O O O O Ce O Ce Ce Ce", "tags": "000001100110010111111111100010001000000110111110011101001001010011111110221112121112121112222121111112212212211121221112221222122211222211122112111111111111111111111111", "positions_angstrom": [[9.438, 1.567, 7.198], [3.667, 6.087, 7.357], [10.252, 8.343, 5.577], [7.912, 2.169, 7.35], [0.241, 3.894, 8.479], [2.986, 8.917, 15.145], [6.871, 6.274, 18.152], [0.986, 3.529, 7.105], [6.335, 0.138, 7.112], [4.854, 4.082, 9.907], [4.853, 3.014, 13.438], [3.45, 8.221, 8.88], [4.907, 9.695, 5.22], [1.248, 2.21, 10.409], [9.073, 8.654, 8.076], [0.136, 4.662, 13.773], [1.793, 4.453, 13.915], [8.226, 9.819, 12.329], [1.769, 4.663, 10.61], [6.223, 8.14, 12.178], [5.121, 5.616, 11.852], [5.71, 5.38, 10.355], [6.011, 1.858, 13.369], [2.422, 5.704, 13.114], [0.632, 3.702, 10.035], [6.342, 1.71, 7.467], [2.511, 9.424, 8.29], [1.383, 8.343, 5.781], [2.909, 8.183, 13.674], [2.467, 2.821, 7.228], [5.47, 8.047, 7.161], [5.261, 2.635, 6.651], [7.32, 5.152, 10.293], [9.355, 0.16, 6.417], [1.267, 4.969, 6.431], [10.402, 2.577, 6.342], [9.43, 6.233, 8.817], [3.481, 10.419, 5.632], [10.253, 1.352, 8.592], [1.857, 10.335, 9.422], [5.422, 6.593, 9.325], [2.72, 5.62, 6.111], [8.761, 7.838, 15.148], [9.601, 3.9, 10.553], [6.076, 1.782, 9.07], [8.157, 8.113, 10.344], [9.324, 5.58, 13.306], [7.583, 8.795, 5.832], [6.082, 9.27, 6.297], [5.757, 1.128, 10.516], [7.226, 9.046, 11.302], [9.444, 7.804, 9.379], [2.229, 6.995, 5.347], [10.102, 0.029, 10.688], [9.071, 9.065, 6.488], [2.196, 9.582, 5.062], [8.129, 4.705, 13.888], [1.453, 8.596, 7.387], [3.56, 4.339, 5.444], [4.588, 8.767, 15.492], [3.37, 10.364, 7.272], [0.334, 7.92, 10.236], [4.518, 7.212, 8.169], [3.714, 2.834, 6.131], [5.186, 0.62, 14.099], [3.734, 8.903, 18.367], [9.743, 10.383, 12.257], [8.904, 5.337, 10.232], [0.311, 9.302, 12.856], [0.643, 0.825, 9.795], [6.3, 10.085, 10.45], [3.457, 1.497, 5.201], [0.153, 9.985, 21.912], [3.658, 2.211, 22.12], [9.568, 7.097, 13.903], [0.446, 9.118, 18.24], [6.876, 8.97, 18.083], [7.156, 0.738, 23.5], [5.415, 3.597, 20.206], [7.152, 9.984, 21.913], [8.782, 3.25, 16.459], [5.456, 8.853, 20.295], [1.879, 3.63, 20.312], [5.404, 7.145, 23.931], [7.098, 5.019, 19.855], [3.656, 0.737, 23.499], [8.875, 2.452, 18.474], [7.122, 10.291, 19.673], [0.764, 10.279, 16.44], [1.904, 8.576, 22.396], [8.905, 3.329, 22.416], [8.903, 4.703, 23.885], [1.906, 1.888, 23.936], [2.023, 7.609, 18.473], [5.405, 8.575, 22.396], [0.065, 10.295, 19.824], [1.709, 2.446, 18.535], [5.478, 2.423, 18.236], [5.332, 7.529, 18.69], [3.646, 4.904, 19.794], [3.652, 10.16, 19.881], [7.154, 5.995, 23.51], [3.654, 5.996, 23.51], [5.269, 0.86, 19.668], [8.904, 7.144, 23.931], [5.403, 9.95, 23.863], [4.798, 0.948, 16.848], [1.902, 4.703, 23.885], [5.406, 3.327, 22.417], [5.352, 6.149, 20.183], [2.004, 0.862, 19.771], [5.365, 3.386, 16.386], [0.154, 5.994, 23.509], [2.3, 4.094, 15.406], [3.653, 4.735, 21.931], [0.155, 0.738, 23.499], [0.138, 3.692, 18.37], [7.245, 1.144, 18.008], [2.02, 8.344, 16.354], [0.154, 4.736, 21.929], [5.404, 4.703, 23.884], [7.155, 4.737, 21.93], [1.921, 8.809, 20.267], [0.155, 2.213, 22.12], [8.907, 9.948, 23.864], [1.903, 7.144, 23.929], [9.94, 0.83, 15.495], [3.655, 7.459, 22.114], [0.154, 7.458, 22.112], [8.905, 8.574, 22.396], [8.871, 6.125, 19.88], [8.857, 3.61, 20.242], [1.906, 3.327, 22.416], [8.906, 1.887, 23.938], [7.154, 7.458, 22.113], [7.157, 2.213, 22.122], [0.296, 6.471, 18.188], [7.362, 8.596, 14.832], [0.172, 5.094, 19.82], [5.408, 1.888, 23.938], [1.906, 9.95, 23.864], [1.956, 6.125, 19.998], [8.897, 8.924, 20.107], [3.65, 9.984, 21.911], [4.204, 1.444, 10.874], [9.383, 2.531, 14.509], [3.564, 3.319, 18.394], [2.041, 1.542, 16.791], [8.467, 6.56, 16.14], [9.418, 6.021, 11.713], [3.536, 3.441, 11.448], [9.692, 8.777, 16.072], [2.155, 3.013, 13.194], [7.24, 1.977, 14.426], [6.257, 10.246, 15.868], [7.126, 3.695, 18.316], [3.712, 6.338, 18.22], [7.018, 4.707, 16.067], [5.612, 5.942, 15.058], [10.489, 1.102, 18.167], [9.84, 1.371, 12.834], [2.336, 10.407, 15.013], [8.821, 0.934, 20.001], [3.498, 2.202, 15.255], [6.551, 1.751, 11.833], [8.946, 7.571, 18.147], [1.174, 7.513, 12.179], [5.036, 7.103, 13.535]]}, "structure_after_r2SCAN": {"cell_angstrom": [10.5, 10.5, 29.0], "elements": "Si O O O O Si O Si O O O O O O O O Si O O O O Si Si O Si Si Si Si O O O O O O O O O Si O O O Si Si O O O Si O Si Si Si Si O O Si O O O O O O O Si Si O O Si Si O Si O O O O O O O Hf O O O O O O Hf Hf Hf Hf Hf Hf Hf O O Hf Hf Hf Hf Hf Hf Hf Hf Hf Hf O O O O O Hf O O O Hf O O Hf O O O O O O O O O O O O O Hf O O Hf O O O O O Hf O O O O O O Ce O O O O Ce O O O Ce O O Ce O O O O O Ce O Ce Ce Ce", "tags": "000001100110010111111111100010001000000110111110011101001001010011111110221112121112121112222121111112212212211121221112221222122211222211122112111111111111111111111111", "positions_angstrom": [[9.438, 1.567, 7.198], [3.667, 6.087, 7.357], [10.252, 8.343, 5.577], [7.912, 2.169, 7.35], [0.241, 3.894, 8.479], [2.763, 9.067, 14.993], [6.558, 6.456, 17.976], [0.986, 3.529, 7.105], [6.335, 0.138, 7.112], [4.771, 4.073, 9.795], [4.706, 3.075, 13.34], [3.45, 8.221, 8.88], [4.907, 9.695, 5.22], [1.206, 2.213, 10.426], [9.073, 8.654, 8.076], [-0.011, 4.848, 13.673], [1.639, 4.596, 13.869], [8.068, 9.854, 12.217], [1.678, 4.687, 10.64], [6.103, 8.086, 12.075], [5.012, 5.563, 11.774], [5.649, 5.332, 10.289], [5.828, 1.891, 13.286], [2.327, 5.879, 13.161], [0.576, 3.699, 10.042], [6.342, 1.71, 7.467], [2.511, 9.424, 8.29], [1.383, 8.343, 5.781], [2.674, 8.396, 13.477], [2.467, 2.821, 7.228], [5.47, 8.047, 7.161], [5.261, 2.635, 6.651], [7.256, 5.08, 10.218], [9.355, 0.16, 6.417], [1.267, 4.969, 6.431], [10.402, 2.577, 6.342], [9.43, 6.233, 8.817], [3.481, 10.419, 5.632], [10.253, 1.352, 8.592], [1.844, 10.328, 9.426], [5.424, 6.6, 9.319], [2.72, 5.62, 6.111], [8.468, 7.95, 15.008], [9.539, 3.891, 10.531], [6.05, 1.793, 9.055], [8.045, 8.108, 10.28], [9.131, 5.673, 13.204], [7.583, 8.795, 5.832], [6.082, 9.27, 6.297], [5.645, 1.122, 10.461], [7.082, 9.03, 11.216], [9.368, 7.799, 9.377], [2.229, 6.995, 5.347], [10.079, 0.012, 10.671], [9.071, 9.065, 6.488], [2.196, 9.582, 5.062], [7.94, 4.779, 13.752], [1.453, 8.596, 7.387], [3.56, 4.339, 5.444], [4.331, 8.821, 15.368], [3.37, 10.364, 7.272], [0.231, 7.959, 10.278], [4.518, 7.212, 8.169], [3.714, 2.834, 6.131], [4.972, 0.657, 13.965], [3.398, 9.073, 18.182], [9.561, 10.471, 12.197], [8.836, 5.313, 10.165], [0.086, 9.425, 12.932], [0.629, 0.818, 9.795], [6.147, 10.066, 10.383], [3.457, 1.497, 5.201], [-0.172, 10.187, 21.727], [3.333, 2.413, 21.935], [9.292, 7.215, 13.763], [0.17, 9.284, 18.06], [6.554, 9.147, 17.897], [6.832, 0.941, 23.316], [5.1, 3.781, 20.021], [6.827, 10.187, 21.728], [8.494, 3.36, 16.31], [5.133, 9.029, 20.102], [1.556, 3.819, 20.12], [5.079, 7.348, 23.746], [6.781, 5.207, 19.673], [3.331, 0.939, 23.314], [8.566, 2.618, 18.319], [6.813, 10.464, 19.509], [0.533, 10.422, 16.286], [1.58, 8.778, 22.211], [8.58, 3.531, 22.231], [8.578, 4.905, 23.7], [1.581, 2.091, 23.751], [1.702, 7.76, 18.308], [5.08, 8.778, 22.211], [-0.236, 10.468, 19.64], [1.398, 2.619, 18.357], [5.171, 2.584, 18.093], [5.005, 7.695, 18.496], [3.327, 5.078, 19.608], [3.334, 10.333, 19.696], [6.829, 6.197, 23.326], [3.329, 6.198, 23.325], [4.955, 1.032, 19.503], [8.579, 7.346, 23.746], [5.078, 10.152, 23.678], [4.505, 1.053, 16.722], [1.578, 4.905, 23.7], [5.081, 3.53, 22.232], [5.026, 6.333, 19.998], [1.692, 1.042, 19.593], [5.077, 3.468, 16.216], [-0.171, 6.197, 23.324], [2.047, 4.218, 15.38], [3.328, 4.938, 21.746], [-0.169, 0.941, 23.314], [-0.177, 3.862, 18.195], [6.944, 1.303, 17.848], [1.726, 8.475, 16.129], [-0.171, 4.939, 21.745], [5.079, 4.906, 23.7], [6.83, 4.939, 21.745], [1.603, 8.994, 20.09], [-0.17, 2.416, 21.936], [8.583, 10.15, 23.679], [1.578, 7.347, 23.744], [9.721, 0.909, 15.296], [3.33, 7.661, 21.929], [-0.171, 7.66, 21.928], [8.58, 8.776, 22.211], [8.551, 6.308, 19.699], [8.541, 3.802, 20.065], [1.582, 3.53, 22.231], [8.581, 2.09, 23.753], [6.829, 7.66, 21.928], [6.832, 2.415, 21.937], [-0.017, 6.636, 18.018], [7.078, 8.709, 14.691], [-0.143, 5.27, 19.637], [5.083, 2.09, 23.753], [1.581, 10.152, 23.68], [1.647, 6.312, 19.83], [8.578, 9.106, 19.904], [3.325, 10.186, 21.726], [4.093, 1.435, 10.796], [9.176, 2.65, 14.366], [3.26, 3.47, 18.223], [1.762, 1.649, 16.653], [8.176, 6.662, 15.976], [9.277, 6.062, 11.619], [3.454, 3.453, 11.357], [9.382, 8.892, 15.942], [2.008, 3.163, 13.158], [7.025, 2.023, 14.373], [6.015, 10.361, 15.768], [6.816, 3.863, 18.145], [3.395, 6.493, 18.033], [6.75, 4.801, 15.906], [5.367, 6.058, 14.935], [10.175, 1.272, 17.993], [9.599, 1.494, 12.675], [2.158, 10.572, 14.874], [8.511, 1.113, 19.844], [3.272, 2.306, 15.132], [6.42, 1.762, 11.776], [8.621, 7.738, 17.979], [0.93, 7.633, 12.259], [4.742, 7.141, 13.367]]}, "run_times": ["melt and quench of 2 cells with the learned potential PET-MAD, 64 runs (168 atoms): 2,114 to 5,692 s each on 4 vCPUs (AMD EPYC, Intel Xeon).", "r²SCAN relaxation, 128 runs (168 atoms): 595 to 18,327 s each on 16 vCPUs (AMD EPYC, Intel Xeon).", "HSE06 single point, 4 runs (168 atoms): 548 to 1,435 s each on 16 vCPUs (AMD EPYC, Intel Xeon)."]}